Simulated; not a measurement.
{"property": "migration barrier of a dopant or an impurity", "host": "Sc2O3", "host_structure": "bixbyite", "guest": "H", "defect": "interstitial H", "charge": -1, "unpaired_electrons": 0, "choice_of_charge": "A rough first look in r²SCAN tried the charges +1 and −1. This one was taken as the lowest of those over part of the gap. It needn't be the stable one at a given Fermi level.", "definition": "The highest point of the lowest path that was found on which the guest can travel without end in at least one direction, counted from the defect's lowest form (a form is a relaxed local minimum), at a fixed charge and spin. As for diffusion in equilibrium, the path needn't pass through that form, though a guest that starts there has to get out of it first. The guest may take a host atom's site while that atom stays beside it (within 3.3 Å for the lowest form, unless the path has a lower one, and about 4.7 Å on the way, or 0.3 Å more in the larger cell). It leaves out the energy to form the defect, and any trapping at others.", "method": "Plane-wave PAW DFT in our DFT code, on the host's r²SCAN lattice, with the supercell fixed and all atoms free. Forms were relaxed from many starts and joined by climbing-image elastic bands, in r²SCAN at 420 eV, in 80 sites with one mean-value k-point. The search then went on from its low forms and hops in 320 sites with the Γ point. In all it took 74 relaxations and 54 bands in r²SCAN. r²SCAN's barrier is from single points on the deciding structures, at 520 eV with one mean-value k-point. HSE06's adds to each of those the change from r²SCAN to HSE06 in the 80-site cell, where both relaxed the forms and the bands. HSE06 had no search of its own. The barrier has no spin polarisation. Single points at 420 eV, with the searches' k-points, then tested the lowest form and the highest saddle against r²SCAN's triplet and, if that lay under 2.5 eV above, against a start with opposite spins. Warnings about magnetism can come from those. A charged cell has a uniform background, and no correction, which would nearly cancel in a barrier. There is no zero-point, thermal, spin–orbit or added dispersion term.", "known_errors": "Against measured barriers of interstitials, r²SCAN missed 13 in covalent semiconductors, mostly silicon, by 0.11 eV on average (at worst 0.75 too low); 5 of H, Li and He in TiO₂, SnO₂ and In₂O₃ by 0.42 eV on average (at worst 1.15 too low); and 10 loosely measured ones, most in nitrides, by 0.43 eV on average (at worst 1.15 too low). HSE06 did about as well. None was of a halogen or in HfO₂, ZrO₂ or Al₂O₃, and a measured barrier can include trapping or be along a harder direction. The search can miss a lower form or path. A second one, with other random starts and twice the effort, moved 3 of 97 barriers by over 0.1 eV. VASP, on the same structures, came within 0.02 eV of 18 r²SCAN barriers of closed-shell defects in hosts with a gap, on average, and 0.11 at worst.", "migration_barrier_eV": {"r2SCAN": 1.54, "HSE06": 1.55}, "r2SCAN_barrier_is_for_travel": "in all three dimensions", "directions": {"about": "These are r²SCAN's as relaxed, and those by extent count from form A. Directions and planes are in the conventional cell, and stand for their equivalents, which together may span more dimensions than one path does. All but the lowest had a lighter search, and so are upper bounds.", "r2SCAN_barriers_by_extent_of_travel_eV": {"in all three dimensions": 1.54}}, "path": {"about": "Structures and energies here are r²SCAN's as relaxed, before the final single points, and energies count from form A. A letter stands for all of a form's copies by symmetry, and a hop may be taken either way. Up to five of the lowest forms are listed, with those on the path. Other atoms than those named may lie well off their sites.", "forms": {"A": {"r2SCAN_energy_eV": 0.0, "is": "H between the sites. Nearest to the guest are 4 Sc at 2.10 to 2.23 Å and 6 O at 2.34 to 2.43 Å."}, "B": {"r2SCAN_energy_eV": 1.07, "is": "H 0.4 Å from a site of O, with a displaced O atom 2.4 Å from it. Nearest to the guest are 3 Sc at 2.03 to 2.13 Å, 2 O at 2.36 to 2.51 Å and 1 Sc at 2.47 Å."}, "C": {"r2SCAN_energy_eV": 1.22, "is": "H on a site of O, with a displaced O atom 2.4 Å from it. Nearest to the guest are 4 Sc at 2.04 to 2.33 Å and 2 O at 2.39 to 2.49 Å."}, "D": {"r2SCAN_energy_eV": 1.47, "is": "H between the sites. Nearest to the guest are 3 Sc at 1.93 to 2.18 Å and 5 O at 2.07 to 2.40 Å."}, "E": {"r2SCAN_energy_eV": 2.96, "is": "H between the sites. Nearest to the guest are 1 O at 1.00 Å and 1 O at 1.69 Å."}}, "hops": [{"hop": 1, "between": ["A", "D"], "largest_moves": "H by 2.1 Å", "r2SCAN_energies_along_it_eV": [0.0, 0.18, 0.78, 1.33, 1.54, 1.47], "is_the_highest": true}, {"hop": 2, "between": ["D", "D"], "largest_moves": "H by 0.7 Å", "r2SCAN_energies_along_it_eV": [1.47, 1.5, 1.52, 1.51, 1.47]}], "a_sequence_of_hops_that_repeats": [1, 2, 1], "at_the_highest_saddle": "Nearest to the guest are 2 Sc at 1.90 to 1.97 Å, 3 O at 2.04 to 2.13 Å and 1 Sc at 2.32 Å."}, "r2SCAN_as_relaxed_by_sites_in_the_supercell_eV": {"80": 1.48, "320": 1.54, "80, for the larger cell's form and saddle": 1.48}, "structures": {"about": "The cells are the host's r²SCAN ones. The atoms are those within 4.5 Å of the guest, in Å from it, as r²SCAN relaxed them. The saddle needn't lie beside the lowest form.", "space_group": "Ia-3 (206)", "conventional_cell_ang": [[9.835, 0.0, 0.0], [0.0, 9.835, 0.0], [0.0, 0.0, 9.835]], "supercell_ang": [[-9.835, 9.835, 9.835], [9.835, -9.835, 9.835], [9.835, 9.835, -9.835]], "lowest_form": ["H 0.00 0.00 0.00", "Sc -1.28 1.35 -0.98", "Sc 1.35 0.98 1.28", "Sc 0.98 -1.28 -1.35", "Sc -1.28 -1.29 1.29", "O -0.53 -0.09 -2.28", "O 2.28 -0.53 0.09", "O -0.09 2.28 0.53", "O -2.43 -0.09 -0.02", "O 0.02 -2.43 0.09", "O -0.09 0.02 2.43", "O 2.57 2.21 -0.02", "O 0.02 2.57 -2.21", "O 2.21 0.02 -2.57", "Sc 0.70 1.06 -3.55", "Sc 3.55 0.70 -1.06", "Sc 1.06 3.55 -0.70", "O 2.58 -0.12 2.76", "O -0.12 -2.76 -2.58", "O -2.76 2.58 0.12", "O -2.76 -0.44 2.66", "O -2.66 -2.76 0.44", "O -0.44 -2.66 2.76", "Sc -1.40 -3.51 -1.07", "Sc -3.51 1.07 1.40", "Sc 1.07 -1.40 3.51", "Sc -1.40 -1.41 -3.56", "Sc 3.56 -1.40 1.41", "Sc -1.41 3.56 1.40", "Sc -3.86 -1.40 -0.72", "Sc -1.40 0.72 3.86", "Sc 0.72 -3.86 1.40", "O 2.12 2.57 2.67", "O -2.67 2.12 -2.57", "O 2.57 -2.67 -2.12", "O -2.80 -2.35 -2.26", "O -2.35 2.26 2.80", "O 2.26 -2.80 2.35"], "highest_saddle": ["H 0.00 0.00 0.00", "Sc 1.85 -0.40 -0.17", "Sc -0.74 1.82 -0.14", "O 0.76 1.23 -1.43", "O 0.59 -1.61 1.24", "O -1.68 0.37 1.25", "Sc -0.43 -0.44 -2.24", "O 1.06 -1.76 -1.54", "O -2.00 0.77 -1.52", "O -1.64 -1.92 -1.09", "Sc -0.47 -0.54 2.66", "Sc -0.11 -2.97 -0.15", "Sc -2.93 -0.53 -0.14", "O 0.73 2.99 0.80", "O 2.91 0.80 1.21", "O 1.05 0.77 3.37", "O 3.40 0.46 -1.48", "Sc 2.00 2.30 2.31", "O 3.26 -1.88 0.76", "Sc 2.09 1.68 -2.74", "O -1.97 3.08 1.24", "O 0.62 0.41 -3.88", "Sc 2.00 -2.64 2.29", "O -1.53 3.46 -1.46", "Sc -2.94 1.58 2.31", "O -1.64 0.87 3.87", "O -1.51 -1.44 -3.77", "O -1.99 -1.82 3.39", "O 0.71 -1.91 3.87", "O -4.25 0.87 0.78", "O -1.62 -4.05 0.78", "O -3.88 -1.82 1.25"]}, "warnings_in_any_run_including_those_set_aside": {"cutoff_below_recommended": "The cutoff of 420 eV is below the recommended 500 eV.", "neb_end_point": "The first end point is at least 1.472 eV higher than another geometry on the same side of the energy maximum, so the barrier from this end point is underestimated."}, "run_times": ["a first look at one charge, with several r²SCAN relaxations side by side, in our DFT code (81 atoms): 161 s on 16 vCPUs (AMD EPYC).", "a stretch of the search, which is many r²SCAN relaxations and elastic bands, in our DFT code, 2 runs (81 to 321 atoms): 3,824 to 5,033 s each on 16 vCPUs (AMD EPYC).", "r²SCAN single point, in our DFT code, 2 runs (81 atoms): 16 to 19 s each on 16 vCPUs (AMD EPYC).", "r²SCAN single point, at the higher cutoff and on the finer mesh, in our DFT code, 4 runs (321 atoms): 141 to 186 s each on 16 vCPUs (AMD EPYC).", "relaxations in r²SCAN and then in HSE06, in our DFT code (81 atoms): 81 s on 16 vCPUs (AMD EPYC).", "elastic bands in r²SCAN and then in HSE06, with their ends' relaxations, in our DFT code, 3 runs (81 atoms): 257 to 372 s each on 16 vCPUs (AMD EPYC).", "HSE06 single point, in our DFT code (81 atoms): 51 s on 16 vCPUs (AMD EPYC).", "r²SCAN single points that test a closed shell against spin-polarised states, in our DFT code, 3 runs (81 to 321 atoms): 53 to 309 s each on 16 vCPUs (AMD EPYC)."]}